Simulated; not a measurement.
{"formula": "BaLa2O4", "space_group": "Pnma", "property": "point defect", "of": {"defect": "interstitial La"}, "method": {"name": "DD-RSH-CAM supercell at one k-point, with the atoms held where r²SCAN left them after a search in PBEsol, and corrected for its size", "program": "VASP 6.6.1, with our DFT code for the band gap and the permittivities, and pydefect 0.10.1 for the correction", "known_error": "This sort of defect wasn't checked systematically, but donors' levels deeper than 0.1 eV were 0.4 eV from measured ones on average, and anion vacancies' 0.2 eV."}, "notes": ["Charges from +3 to −1 were calculated, in a supercell of 84 atoms whose images lie 10.7 Å apart. There, at one mean-value k-point, away from Γ, VASP relaxed 13 defect structures with PBEsol, and then, with r²SCAN, the best at each charge that the defect held. A relaxation stops, often at its first step in the second functional, once it is predicted to gain under 4 meV more in the first or 8 meV in the second, and that gain is counted. One that runs out of steps may have up to 50 meV left. The size correction (after Kumagai and Oba) uses a static permittivity of 24 to 32 by axis.", "Only its likeliest places were calculated, so a lower one may have been missed. Only the nearest neighbours are listed, so longer bonds may be left out.", "In our tests on nine oxides of Zn, Cd or main-group metals, DD-RSH-CAM's gap was always wider than the measured one, by 0.7 eV on average. So this gap may be too wide, and levels may lie nearer one edge or both than is given.", "The remaining notes are on the crystal's structure and ground state.", "The gap in r²SCAN is typically 20 to 30% too narrow, by our tests."], "caution": "Some of these results are doubtful; see the notes after them.", "values": {"host_band_gap_eV": 5.71, "stable_charges": null, "transition_levels": [{"charges": "+3/+1", "above_valence_band_eV": null, "below_conduction_band_eV": null}, {"charges": "+1/-1", "above_valence_band_eV": null, "below_conduction_band_eV": null}]}, "structure": {"cell": {"a": 10.715, "b": 3.703, "c": 12.652}, "sites": [["Ba", "4c", 0.2508, 0.25, 0.1456], ["La", "4c", 0.0733, 0.25, 0.8851], ["La", "4c", 0.0844, 0.25, 0.3886], ["O", "4c", 0.0684, 0.25, 0.5778], ["O", "4c", 0.2852, 0.25, 0.8219], ["O", "4c", 0.3726, 0.25, 0.5164], ["O", "4c", 0.4915, 0.25, 0.2837]], "relaxed_in": "r²SCAN", "starting_structure": "a calculated one from the Materials Project"}, "ground_state": {"method": "r²SCAN", "program": "our DFT code", "energy_above_hull_meV_per_atom": 0, "magnetic_order": "none"}, "notes_on_the_results": {"notes": ["VASP then ran DD-RSH-CAM on five of the defect's structures and on the perfect cell, with the atoms held. Those are the states that were stable in r²SCAN or might become so, and the hybrid hasn't tested any other charge. The valence-band top is the perfect cell's highest level, moved by r²SCAN's step from its k-point to the true top, and the gap of 5.7 eV is DD-RSH-CAM's by our DFT code. DD-RSH-CAM's share of exact exchange falls from 100% at short range to 24% at long range, which is the inverse of the crystal's electronic permittivity, and is half way between at 0.4 Å.", "The study in r²SCAN has these doubts. At a charge of +2 the electron settles on La, whose empty 4f levels r²SCAN puts too low, so that charge's energy and levels aren't settled. Whether a charge more negative than +2 is stable isn't known, since that turns on an energy that this method can't give. The hybrid ran only on its structures, so a level beside a charge of +2 isn't settled here either.", "As the Fermi level rises through the gap, the defect's charge seems to go from +3 to +1, then −1. (+3/+1) isn't settled, and came out 4.91 eV above the valence-band top and 0.80 eV below the conduction-band bottom. It takes more than one electron at once (negative U), and there the charge +2 lies 0.10 eV higher. (+1/−1) isn't settled: at a charge of 0, its electron might trap itself in so polar a crystal, and no distortion that would trap it was calculated. Whatever that state's energy, the charges +1 and −1 cross 5.32 eV above the valence-band top and 0.39 eV below the conduction-band bottom, so the donor level is at least that deep. The charge of −1 may not be stable at all, since the state at a charge of 0 may lie lower.", "Counting from the valence-band top, the study from r²SCAN's energies, in HSE06's gap of 4.5 eV, has (+3/+2) at 3.78 eV; (+2/+1) unsettled at 4.32 eV; (+1/−1) unsettled at 4.42 eV. That puts (+3/+2) 0.77 eV below HSE06's conduction-band bottom. That study's energy at a charge of +2 isn't plain r²SCAN's, whose self-interaction tends to spread a carrier. The trapped electron's energy is taken from its orbital, as calculated in the same structure without that carrier. Not all of that study's levels are settled.", "At a charge of +3, it has 5 O at 2.18 to 2.61 Å, and one La atom has moved 1.0 Å away from it. At a charge of +1, it has 4 O at 2.21 to 2.28 Å, and 2 La atoms have moved 0.8 Å away from it. At a charge of −1, it has 5 O at 2.36 to 2.76 Å and 1 Ba at 2.72 Å, and one O atom has moved 1.2 Å away from it.", "With self-interaction taken out, the study in r²SCAN traps an electron 0.77 eV from the conduction-band bottom, at a charge of +2. Methods can differ by half an eV or more on such a carrier, even on one structure.", "Where La has a partly filled d or f shell, its levels are less sure, since its structures and spins are r²SCAN's, and a hybrid too can misplace such a shell. Much of the conduction-band bottom lies on La, whose 4f levels r²SCAN misplaces, so the defect's levels are less sure than usual.", "The remaining notes are on the crystal's structure and ground state.", "Learned potentials relaxed some other structures of this formula and put them higher, and DFT didn't calculate them, so one may still be lower."]}, "run_times": {"this_property": ["Our DFT code, r²SCAN DFPT permittivity and Born charges with their ground state (28 atoms, 20 k-points, further k-points of its own for the field's response): 27 s on 16 vCPUs (AMD EPYC).", "Our DFT code, RPA@r²SCAN dielectric matrix at one q-point with its ground state (28 atoms, 3 k-points, 2,094 empty bands, 100 eV screening cutoff): 95 s on 16 vCPUs (AMD EPYC).", "Our DFT code, DD-RSH-CAM single point (28 atoms, 12 k-points): 3.2 min on 16 vCPUs (AMD EPYC).", "Our DFT code, DD-RSH-CAM's screened stand-in single point with band energies (28 atoms, 12 k-points, bands at 2 k-points): 4.5 min on 16 vCPUs (AMD EPYC).", "Our DFT code, r²SCAN single point (28 atoms, 20 k-points): 31 s on 4 vCPUs (AMD EPYC).", "Our DFT code, HSE06 single point with band energies (28 atoms, 12 k-points, bands at 2 k-points): 4.3 min on 16 vCPUs (AMD EPYC).", "Our DFT code, r²SCAN single point with band energies (28 atoms, 48 k-points, bands at 4 k-points): 13 s on 16 vCPUs (AMD EPYC).", "Our DFT code, r²SCAN DFPT Γ-point phonons, permittivity and Born charges with their ground state (28 atoms, 20 k-points, further k-points of its own for the field's response): 88 s on 16 vCPUs (AMD EPYC).", "pydefect, finite-size charge corrections, 28 runs: 2 to 6 s each on 4 vCPUs, summing to 87 s.", "Its runs, timed or not, include those on the perfect crystal, and the semilocal search for the defect's structures."]}}